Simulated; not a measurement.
{"formula": "La2Au", "space_group": "C2/m", "property": "Mössbauer parameters", "of": {"nucleus": "197Au"}, "method": {"name": "r²SCAN", "program": "dft", "known_error": "Those of linear gold(I) were 11 to 38% too small, and those of square-planar gold(III) up to 1.9 mm/s off, most of all where the measured one is near zero."}, "notes": ["Spin–orbit coupling is left out, which can move the gradients at and beside Au. In our tests it moved some heavy elements' by next to nothing, and Bi's in Bi₂Se₃ by over half.", "The line was fitted to shifts from −1.47 to +2.45 mm/s, so one outside that range may be further off."], "caution": "The crystal's structure or ground state is in some doubt; see the notes after the results.", "values": {"sites": {"Au": {"isomer_shift_mm_per_s": null, "quadrupole_splitting_mm_per_s": 2.41, "Vzz_1e21_V_per_m2": 22.1, "asymmetry": 0.43, "Vzz_axis": "along b"}}}, "structure": {"cell": {"a": 12.135, "b": 3.973, "c": 8.974, "beta": 121.94}, "sites": [["La", "4i", 0.076, 0, 0.3528], ["La", "4i", 0.3418, 0, 0.9384], ["Au", "4i", 0.359, 0, 0.3411]], "relaxed_in": "r²SCAN", "starting_structure": "a calculated one from the Alexandria database"}, "ground_state": {"method": "r²SCAN", "program": "dft", "energy_above_hull_meV_per_atom": 46, "magnetic_order": "none"}, "notes_on_the_results": {"notes": ["The parameters are for atoms at rest. Velocities are for the γ ray of 77.3 keV. The splitting has the sign of eQVzz, for the ground level's tabulated quadrupole moment Q of +547 mb (Stone, IAEA, INDC(NDS)-0833, 2021).", "At Au the isomer shift comes out as +7.09 mm/s.", "By Löwdin's projections in the DFT code, Au's d orbitals hold 9.56 electrons, and dxy + dx²−y² − (dxz + dyz)/2 − dz² is −0.01, with z along the axis of Vzz. These counts move charge from anions to cations, so they compare only between sites with like neighbours, and to about 0.03 electron. A positive imbalance makes Vzz more positive, but uneven p orbitals, which aren't counted, often outweigh it.", "The isomer shift is against a source in Pt, from the density at the nucleus by a straight line that is fitted to the measured shifts of 12 sites. It misses those by nearly a fifth of their range, so the shift isn't given as a value.", "The remaining notes are on the crystal's structure and ground state.", "The crystal lies 46 meV per atom above another structure of this formula, one from the Materials Project in space group Pnma."]}, "run_times": {"this_property": ["r²SCAN single point with electric field gradients (6 atoms, 2,400 k-points): 39 s on 16 vCPUs (Intel Xeon).", "r²SCAN single point with electric field gradients on a coarser k-mesh as a check (6 atoms, 1,080 k-points): 51 s on 4 vCPUs (Intel Xeon).", "r²SCAN single point (6 atoms, 525 k-points): 79 s on 4 vCPUs (Intel Xeon).", "Together these used 19 vCPU-minutes."]}}